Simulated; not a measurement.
{"formula": "AgSnGeS4", "space_group": "Imma", "property": "plasma frequency and Fermi velocity", "method": {"name": "r²SCAN", "program": "The DFT code and BoltzTraP2 26.3.1", "known_error": "In our tests on 28 metals, its plasma frequencies missed the measured ones by 13% in the median and were mostly too high, most of all in the magnets Fe and FeSn, at 1.7 and 2.6 times the measured."}, "notes": ["BoltzTraP2 interpolated the bands from 125 irreducible k-points. The sums over the Fermi surface are at 300 K, without spin–orbit coupling. The plasma frequency is Drude's, unscreened. All electrons are taken to have one mean free path λ, which isn't calculated. Correlations that make electrons heavier are left out."], "values": {"plasma_frequency_eV": 2.24, "rms_fermi_velocity_1e5_m_per_s": 3.2, "resistivity_times_mean_free_path_1e-16_ohm_m2": 32.4, "lowest_plasma_frequency_eV": 2.06, "highest_plasma_frequency_eV": 2.39, "resistivity_times_mean_free_path_along_best_axis_1e-16_ohm_m2": 29.5, "resistivity_times_mean_free_path_along_worst_axis_1e-16_ohm_m2": 36.2}, "structure": {"cell": {"a": 7.407, "b": 7.668, "c": 10.689}, "sites": [["Ag", "4e", 0, 0.25, 0.6401], ["Sn", "4a", 0, 0, 0], ["Ge", "4c", 0.25, 0.25, 0.25], ["S", "8h", 0, 0.021, 0.2393], ["S", "8i", 0.2364, 0.25, 0.0081]], "relaxed_in": "r²SCAN", "starting_structure": "a calculated one from the Alexandria database"}, "ground_state": {"method": "r²SCAN", "program": "dft", "energy_above_hull_meV_per_atom": 101, "magnetic_order": "none"}, "notes_on_the_results": {"notes": ["The plasma frequency is 2.39 eV along a, 2.25 along b and 2.06 along c, with a root mean square of 2.24. On their own k-mesh, these sums have 0.41 states per eV and atom at the Fermi level.", "The resistivity times λ is 29.5 × 10⁻¹⁶ Ω m² along a, 32.3 along b and 36.2 along c, with a harmonic mean of 32.4."]}, "run_times": {"this_property": ["r²SCAN single point with band energies, 3 runs (14 atoms, 144 k-points): from 10 s (bands at 54 k-points) to 33 s (bands at 320 k-points) on 16 vCPUs, summing to 63 s.", "BoltzTraP2, band interpolation and Boltzmann transport, 2 runs (14 atoms, 4 bands): 3 s (125 irreducible k-points) and 4 s (54 irreducible k-points) on 4 vCPUs (AMD EPYC).", "Together these used 17 vCPU-minutes."]}}